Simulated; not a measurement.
{"formula": "Ca8Ir2Cu", "space_group": "Cm", "property": "plasma frequency and Fermi velocity", "method": {"name": "r²SCAN", "program": "The DFT code and BoltzTraP2 26.3.1", "known_error": "In our tests on 28 metals, its plasma frequencies missed the measured ones by 13% in the median and were mostly too high, most of all in the magnets Fe and FeSn, at 1.7 and 2.6 times the measured."}, "notes": ["BoltzTraP2 interpolated the bands from 1412 irreducible k-points. The sums over the Fermi surface are at 300 K, without spin–orbit coupling. The plasma frequency is Drude's, unscreened. All electrons are taken to have one mean free path λ, which isn't calculated. Correlations that make electrons heavier are left out."], "values": {"plasma_frequency_eV": 2.03, "rms_fermi_velocity_1e5_m_per_s": 3.18, "resistivity_times_mean_free_path_1e-16_ohm_m2": 40.4, "lowest_plasma_frequency_eV": 1.79, "highest_plasma_frequency_eV": 2.34, "resistivity_times_mean_free_path_along_best_axis_1e-16_ohm_m2": 30.4, "resistivity_times_mean_free_path_along_worst_axis_1e-16_ohm_m2": 49.5}, "structure": {"cell": {"a": 8.846, "b": 12.909, "c": 5.893, "beta": 105.29}, "sites": [["Ca", "2a", 0, 0, 0], ["Ca", "2a", 0.2501, 0, 0.5866], ["Ca", "4b", 0.1211, 0.2673, 0.7876], ["Ca", "4b", 0.3235, 0.3641, 0.3721], ["Ca", "4b", 0.423, 0.1365, 0.1933], ["Ir", "4b", 0.1253, 0.1854, 0.291], ["Cu", "2a", 0.6223, 0, 0.9415]], "relaxed_in": "r²SCAN", "starting_structure": "a calculated one from the Alexandria database"}, "ground_state": {"method": "r²SCAN", "program": "dft", "energy_above_hull_meV_per_atom": 75, "magnetic_order": "none"}, "notes_on_the_results": {"notes": ["The plasma frequency is 2.34 eV at 2° from c, 1.91 along b and 1.79 at 2° from the normal to the bc plane, with a root mean square of 2.03. On their own k-mesh, these sums have 0.46 states per eV and atom at the Fermi level.", "The resistivity times λ is 30.4 × 10⁻¹⁶ Ω m² along c, 47.3 along b and 49.5 normal to the bc plane, with a harmonic mean of 40.4."]}, "run_times": {"this_property": ["r²SCAN single point with band energies, 7 runs (11 atoms, 150 k-points): from 22 s (bands at 74 k-points) to 1.7 min (bands at 1,412 k-points) on 16 vCPUs (AMD EPYC), summing to 5.7 min.", "BoltzTraP2, band interpolation and Boltzmann transport, 4 runs (11 atoms): from 2 s (5 bands, 74 irreducible k-points) to 12 s (6 bands, 1,412 irreducible k-points) on 4 vCPUs (AMD EPYC), summing to 21 s.", "Together these used 92 vCPU-minutes."]}}